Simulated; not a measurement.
{"formula": "ZrNi5", "space_group": "F-43m", "property": "sound speeds, the Debye temperature, and rough estimates of the thermal conductivity", "method": {"name": "Christoffel's equation for sound, starting from the crystal as relaxed in rVV10", "program": "VASP 6.6.1", "run_in": "rVV10", "by_quantity": ["Debye temperature, longitudinal speed of sound, transverse speed of sound: rVV10, from the elastic constants"], "in_general": "The elastic constants, from strained cells in the ground state's own method, give the speeds and the Debye temperature. Cahill's model gives the conductivity of a glass, and Slack's formula a rough one for the crystal, with no scattering calculated and the anharmonicity guessed from Poisson's ratio. In our test on 51 measured crystals, with r²SCAN's elastic constants, Slack's was typically off by a factor of 2.6, either way. The ground state's own program gives the stresses. Our own scripts fit the elastic constants to them, and apply the published formulas."}, "values": {"longitudinal_sound_speed_of_a_polycrystal_in_km/s": 5.95, "shear_sound_speed_of_a_polycrystal_in_km/s": 3.19, "Debye_mean_of_the_sound_speeds_in_km/s": 3.56, "highest_sound_speed_in_any_direction_in_km/s": 6.04, "lowest_sound_speed_in_any_direction_in_km/s": 3.02, "acoustic_impedance_of_a_polycrystal_in_MRayl": 49.6, "Debye_temperature_from_the_elastic_constants_in_K": 454, "least_lattice_thermal_conductivity_at_300_K_by_Cahill's_model_in_W/(m_K)": 1.08, "lattice_thermal_conductivity_at_300_K_by_Slack's_formula_in_W/(m_K)": null}, "structure": {"cell": {"a": 6.742}, "sites": [["Zr", "4a", 0, 0, 0], ["Ni", "4c", 0.25, 0.25, 0.25], ["Ni", "16e", 0.624, 0.624, 0.624]], "relaxed_in": "rVV10", "starting_structure": "a calculated one from the Materials Project"}, "notes_on_the_results": {"notes": ["Sound, from the elastic constants by VASP's rVV10: in a polycrystal 5.95 km/s lengthwise and 3.19 in shear, from a bulk modulus of 182 GPa, a shear modulus of 85.0 GPa and a density of 8.34 g/cm³. Its acoustic impedance is 49.6 MRayl.", "The three waves' speeds in km/s are 5.82, 3.31 and 3.31 along a. Over all directions they range from 3.02 to 6.04.", "Debye temperature: 454 K, from a mean speed of 3.56 km/s, which is over the single crystal's directions and weights the slowest waves most.", "Cahill's model gives 1.08 W/(m K) at 300 K for the conductivity that its lattice would have as a glass, which is roughly the least that it could have.", "In rVV10 it is a metal, whose electrons carry and scatter heat, so Slack's estimate is left out."]}, "run_times": {"this_calculation": ["The learned potential PET-OMat, finite-difference Hessian to precondition DFT's relaxation, 3 runs (6 atoms): 10 s each on 4 vCPUs (Intel Xeon), summing to 30 s.", "VASP, rVV10 relaxation in a fixed cell for the elastic constants, 3 runs (6 atoms, 14×14×14 k-mesh, spin-polarised): from 6.9 min (2 steps) to 40 min (3 steps) on 16 vCPUs (AMD EPYC), summing to 86 min.", "Together these used 23 vCPU-hours."]}}